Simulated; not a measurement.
{"formula": "Ca2MgNpO6", "space_group": "P2_1/c", "property": "relaxed structure and formation energy", "method": {"name": "r²SCAN+U (U = 1 eV on Np)", "program": "dft", "known_error": "On 18 oxides and halides of Np and Pu in our tests, each left out of the fit of its elements' energies, it missed measured formation enthalpies by 0.04 eV per atom on average, but, partly against estimated enthalpies, it put some halides 0.05 to 0.27 too low."}, "notes": ["A learned potential took the relaxation's first steps, and DFT finished it. No distortion of lower symmetry was looked for, except any that an order of spins or orbitals brings, so the crystal may be unstable against one.", "The values with spin–orbit coupling rest on a further run, with no atom moved and the spins started along c. All the others leave it out.", "The hull is built from a list of measured and predicted phases of these elements, in the same method. Most of those were relaxed by a learned potential and then loosely by DFT, which in a few left the potential's cell as it was.", "The energies of the metals with a U, and of O₂, F₂ and Cl₂, each have a shift that is fitted to measured formation enthalpies.", "A label such as O1 counts that element's sites, in the structure's order.", "The formation energy is relative to fcc Ca, hcp Mg, Np's fitted energy and O₂'s fitted energy.", "Our list of phases has no other structure of this formula, so none was compared.", "The moments on neptunium are the spins alone, without the orbital moment, which opposes the spin and is usually as large or larger. The real moments on neptunium, and their order, may be quite different, or they may vanish.", "Neptunium has no stable isotope, so this crystal is radioactive.", "The formation energy isn't corrected for spin–orbit coupling.", "In our tests on NpO₂ and PuO₂, the gap in r²SCAN+U was 0.9 to 1.4 eV too narrow (against the measured gaps in McCleskey et al., J. Appl. Phys. 113, 013515, 2013).", "With spin–orbit coupling a gap in r²SCAN+U is usually too narrow, so it needn't be nearer the real one than the gap without.", "r²SCAN+U can choose the wrong magnetic order, or give one to a crystal that really has none."], "caution": "Some of these results are doubtful; see the notes after them.", "structure": {"cell": {"a": 5.551, "b": 5.73, "c": 9.65, "beta": 124.46}, "sites": [["Ca", "4e", 0.2312, 0.0543, 0.747], ["Mg", "2a", 0, 0, 0], ["Np", "2d", 0.5, 0, 0.5], ["O", "4e", 0.1485, 0.1981, 0.4473], ["O", "4e", 0.2436, 0.7055, 0.4404], ["O", "4e", 0.36, 0.0409, 0.2527]], "relaxed_in": "r²SCAN+U (U = 1 eV on Np)", "before_relaxation": {"source": "a calculated one from the Alexandria database", "space_group": "P2_1/c", "cell": {"a": 5.602, "b": 5.777, "c": 9.752, "beta": 124.45}, "sites": [["Ca", "4e", 0.2313, 0.0527, 0.7467], ["Mg", "2a", 0, 0, 0], ["Np", "2d", 0.5, 0, 0.5], ["O", "4e", 0.1501, 0.1981, 0.4476], ["O", "4e", 0.2431, 0.7067, 0.4398], ["O", "4e", 0.3611, 0.0414, 0.2538]]}}, "values": {"formation_energy_eV_per_atom": -3.216, "energy_above_hull_meV_per_atom": 12, "band_gap_eV": 2.97, "gap_is_direct": false, "least_direct_gap_eV": 2.99, "density_g_per_cm3": 5.74, "volume_Å3_per_atom": 12.65, "magnetic_order": "ferromagnetic", "kind_of_order_is_decided_in_this_method": false, "net_moment_μB_per_formula_unit": 1.0, "band_gap_with_spin_orbit_eV": 2.62, "dimensions_of_bonding": 3, "is_polar": false, "nearest_neighbours_Å": {"Np–O": 2.06, "Mg–O": 2.1, "Ca–O": 2.33}, "neighbours": {"Ca": "8 O at 2.33 to 2.90 Å [1 more O at 3.33 Å]", "Mg": "6 O (4 at 2.10 and 2 at 2.12 Å) [MgO₆ octahedron, angles 87 to 93°]", "Np": "6 O (4 at 2.06 and 2 at 2.07 Å) [NpO₆ octahedron]", "O1": "1 Np at 2.06 Å, 1 Mg at 2.10 Å and 3 Ca (1 at 2.36, 1 at 2.64 and 1 at 2.78 Å)", "O2": "1 Np at 2.07 Å, 1 Mg at 2.10 Å and 3 Ca (1 at 2.36, 1 at 2.59 and 1 at 2.90 Å)", "O3": "1 Np at 2.06 Å, 1 Mg at 2.12 Å and 2 Ca at 2.33 and 2.42 Å"}, "shortest_distances_of_other_pairs_Å": {"Ca–Mg": 3.22, "Ca–Np": 3.25, "Ca–Ca": 3.87, "Mg–Np": 3.98}, "lowest_mixture_of_other_formulas": [{"formula": "Ca3NpO6", "space_group": "R-3", "share_of_atoms": 0.5, "formation_energy_eV_per_atom": -3.321, "structure_is_by_analogy": true}, {"formula": "CaNpO4", "space_group": "P2_1/c", "share_of_atoms": 0.3, "formation_energy_eV_per_atom": -3.193, "structure_is_from": "Alexandria"}, {"formula": "MgO", "space_group": "Fm-3m", "share_of_atoms": 0.2, "formation_energy_eV_per_atom": -3.047, "structure_is_from": "the Materials Project"}], "energy_above_that_mixture_meV_per_atom": 12}, "notes_on_the_results": {"notes": ["The lowest orders that were compared lie within 1 meV per magnetic atom of each other, so in this method the crystal would order only below about 10 K, if at all, unless other pairs of spins couple more strongly.", "Through its 8 O, Ca shares faces with 1 Mg and 1 Np, edges with 4 Ca, 2 Mg and 2 Np, and corners with 6 Ca, 1 Mg and 1 Np. Through its 6 O, Mg shares faces with 2 Ca, edges with 4 Ca, and corners with 2 Ca and 6 Np. Through its 6 O, Np shares faces with 2 Ca, edges with 4 Ca, and corners with 2 Ca and 6 Mg.", "The magnetic order is undecided, since the lowest states are too close to rank with confidence.", "Occupations of the f shells' natural orbitals, out of 1 for each spin, with U = 1 eV on Np: Np, majority 1.00, 0.37 × 2, 0.36, 0.14, 0.13 × 2 and minority 0.27 × 2, 0.26, 0.13 × 2, 0.12, 0.00. These 5f orbitals are found without spin–orbit coupling, which would mix them, so the real states are combinations of them.", "The electrons with a U may settle in several states, and this is the lowest that a search found in this cell.", "The band gap runs from the top of the valence bands at the zone-boundary point k = (0.5, 0, 0) in the minority spin to the bottom of the conduction bands at the zone-boundary point k = (0.5, 0, 0) in the other. The least direct gap within one spin lies at the zone-boundary point k = (0.5, 0, 0). Here k is in the reciprocal axes of the conventional cell."]}, "run_times": {"relaxation_and_ground_state": ["The learned potential PET-OMat, first guess at the structure, which DFT may not use (20 atoms): 11 s on 4 vCPUs (AMD EPYC).", "r²SCAN+U single point, 9 runs (20 atoms): from 13 s (24 k-points, light settings) to 58 s (36 k-points, spin-polarised) on 4 vCPUs (Intel Xeon), summing to 5.2 min.", "r²SCAN+U single point, 11 runs (spin-polarised): from 14 s (40 atoms, 12 k-points, light settings) to 2.2 min (40 atoms, 80 k-points) on 16 vCPUs (Intel Xeon), summing to 8.1 min.", "r²SCAN+U search for the lowest filling of the orbitals, 2 runs (20 atoms, 12 k-points, spin-polarised, light settings): 21 s to 4.9 min each on 4 vCPUs (Intel Xeon).", "r²SCAN+U relaxation (20 atoms, 36 k-points, spin-polarised, 8 steps): 84 s on 16 vCPUs (Intel Xeon).", "r²SCAN+U single point with band energies, 3 runs (20 atoms, 160 k-points, spin-polarised): from 51 s (bands at 29 k-points) to 75 s (bands at 91 k-points) on 16 vCPUs (Intel Xeon), summing to 3.0 min.", "r²SCAN+U single point with band energies (20 atoms, 24 k-points, bands at 12 k-points, spin-polarised): 53 s on 4 vCPUs (Intel Xeon).", "r²SCAN+U+SOC single point with band energies, 2 runs (20 atoms, 24 k-points): 92 s (bands at 12 k-points) and 8.2 min (with a search for the band edges over many further k-points) on 16 vCPUs (Intel Xeon).", "Together these used 6.7 vCPU-hours."]}}